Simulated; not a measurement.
{"formula": "La6PtBi2", "space_group": "P-62m", "property": "magnetic ground state among collinear orders", "method": {"name": "r²SCAN+rVV10", "program": "dft", "known_error": "On metals with no moment on V to Ni or in an f shell in our tests, it told rightly whether a magnet has a net moment or is an antiferromagnet in 4 of 7, gave moments to 7 of 18 that have no magnetic order, and made weak magnets' moments several times too large. Its competing phases and elements may have used any of our builds. Put on one zero, their energies agreed within 0.13 meV per atom in nine of ten, but about one magnetic run in fifty ended in another state."}, "notes": ["The moments are spins alone, and a site's is that within a sphere whose radius is about 0.4 of its atom's shortest bond.", "A label such as La1 counts that element's sites, in the structure's order.", "The values with spin–orbit coupling rest on a further run, with no atom moved and the spins started along c. All the others leave it out.", "r²SCAN+rVV10 can give a metal moments that are too large, or that the real one lacks, and can choose the wrong order."], "caution": "Some of these results are doubtful; see the notes after them.", "values": {"magnetic_order": "ferrimagnetic", "kind_of_order_is_decided_in_this_method": false, "net_moment_μB_per_formula_unit": 0.99, "magnetisation_T": 0.04, "site_moments_μB": {"La1": [0.23, -0.17], "La2": [0.16, -0.03]}, "spin_polarisation_at_fermi_level_percent": -17, "with_spin_orbit": {"sizes_of_spin_moments_μB": {"La": {"from": 0.02, "to": 0.23}}, "net_spin_moment_μB_per_formula_unit": 1.03}, "without_it_on_the_same_k_points": {"sizes_of_spin_moments_μB": {"La": {"from": 0.02, "to": 0.23}}, "net_spin_moment_μB_per_formula_unit": 0.96}, "list_of_orders": [{"order": "the ground state's order (spins opposed in all of the La1–La2 pairs at 3.78 Å, none at 3.83 Å and 2/3 of the La1–La1 pairs at 4.64 Å)", "energy_meV_per_magnetic_atom": -4.9}, {"order": "spins opposed in none of the La1–La2 pairs at 3.78 Å, none at 3.83 Å and 1/3 of the La1–La1 pairs at 4.64 Å", "energy_meV_per_magnetic_atom": -2.8}, {"order": "parallel spins (0.4 μB on only half of the La)", "energy_meV_per_magnetic_atom": 0}]}, "structure": {"cell": {"a": 8.876, "c": 4.258}, "sites": [["La", "3f", 0.4085, 0, 0], ["La", "3g", 0.7595, 0, 0.5], ["Pt", "1a", 0, 0, 0], ["Bi", "2d", "1/3", "2/3", 0.5]], "relaxed_in": "r²SCAN+rVV10", "starting_structure": "a calculated one from the Alexandria database"}, "ground_state": {"method": "r²SCAN+rVV10", "program": "dft", "energy_above_hull_meV_per_atom": 35}, "notes_on_the_results": {"notes": ["By their coarse meshes of k-points, the list's energies can be several meV off.", "The polarisation is averaged over about 0.1 eV, and is negative since it favours the minority spin.", "The magnetic order is undecided, since the lowest states are too close to rank with confidence. One of them has opposed spins and no net moment, and the values are for another. Spins are opposed in all of the La1–La2 pairs at 3.77 Å and in none at 3.81 Å.", "This is the lowest state found from eight collinear starts. The list's distances and energies, per magnetic atom, are from rougher runs with fewer k-points, on the structure relaxed from parallel spins. With the two compared states relaxed and with the full k-points, this state lies 11.3 meV per magnetic atom below parallel spins. The list leaves out further states, from +5.9 up. The atoms that count as magnetic here are 2/3 of the La.", "In its magnetic order, a distortion shifts atoms by up to 0.03 Å, which is averaged out in the structure that is given."]}}